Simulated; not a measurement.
{"formula": "CuTaS3", "space_group": "Pnma", "property": "surface energy and band edges", "of": {"face": "(1 0 2)", "termination": "Cu, with S at 0.36 Å, S at 1.12 Å, S at 1.65 Å, Ta at 2.17 Å, Ta at 2.31 Å, S at 2.92 Å and Cu at 3.25 Å beneath it as cut"}, "method": {"name": "r²SCAN on a slab, with HSE06 for the band edges that are marked so", "program": "dft", "known_error": "In our tests on ten faces, ionisation energies were on average 0.4 eV off in HSE06 and 0.8 in r²SCAN, and up to 1.1 and 1.7 too low (MgO), and seven faces' affinities 0.3 and 0.4 eV off on average, and up to 0.9 and 1.2; the surface energy is untested."}, "notes": ["The band edges are the crystal's own, and leave out the face's states in the gap.", "The cut isn't flat, but goes round some atoms.", "The cut breaks 2.5 Cu–S (2.28 Å) and 2.5 Ta–S (2.75 Å) bonds per nm², for the two new faces together.", "The slab is bare and stoichiometric. A learned potential (PET-OMat) chose its cut and starting positions, from which r²SCAN relaxed it, with its middle held. A reconstruction may have been missed.", "The values leave out spin–orbit coupling.", "The remaining notes are on the crystal's structure and ground state.", "r²SCAN puts Cu's and Ag's filled d levels too high, so such a compound's gap is typically 0.6 to 1.1 eV too narrow, and can close."], "structure": {"cell": {"a": 9.555, "b": 3.509, "c": 11.871}, "sites": [["Cu", "4c", 0.2289, 0.25, 0.2138], ["Ta", "4c", 0.3937, 0.25, 0.8679], ["S", "4c", 0.2765, 0.25, 0.4011], ["S", "4c", 0.4196, 0.25, 0.0985], ["S", "4c", 0.4164, 0.25, 0.6765]], "relaxed_in": "r²SCAN", "starting_structure": "a measured one from the Crystallography Open Database", "slab": {"atoms": 80, "thickness_A": 20.2, "surface_cell": {"a": 3.51, "b": 22.5, "gamma": 90.0}}}, "values": {"surface_energy_J_per_m2": 0.29, "ionisation_energy_eV": 5.28, "electron_affinity_eV": 4.66, "ionisation_energy_hse06_eV": 5.54, "electron_affinity_hse06_eV": 4.38, "gap_at_face_eV": 0.14, "empty_surface_states_below_conduction_bottom_eV": 0.48, "tensile_surface_stress_averaged_over_directions_N_per_m": 0.2, "outer_atoms_move_out_from_slab_middle_A": {"Cu": -0.25}}, "ground_state": {"method": "r²SCAN", "program": "dft", "energy_above_hull_meV_per_atom": 0, "magnetic_order": "none"}, "notes_on_the_results": {"notes": ["Another cut of this face gives 0.29 J/m²."]}, "run_times": {"this_property": ["The learned potential PET-OMat, first guess at the structure, which DFT may not use (20 atoms): 9 s on 4 vCPUs (AMD EPYC).", "The learned potential PET-OMat, screening and relaxations of candidate slabs, 3 runs (at most 128 atoms): from 88 s (1 face) to 7.4 min (15 faces) on 16 vCPUs (AMD EPYC), summing to 12 min.", "r²SCAN relaxation in a fixed cell, 10 runs (cell with vacuum): from 13 s (20 atoms, 21 k-points, 6 steps) to 2.3 min (80 atoms, 22 k-points, 6 steps) on 16 vCPUs (AMD EPYC), summing to 11 min.", "r²SCAN single point, 4 runs (20 atoms): from 15 s (10 k-points, cell with vacuum) to 25 s (80 k-points) on 4 vCPUs (AMD EPYC), summing to 81 s.", "r²SCAN single point, 11 runs: from 13 s (40 atoms, 16 k-points, cell with vacuum) to 2.4 min (80 atoms, 48 k-points, cell with vacuum) on 16 vCPUs (AMD EPYC), summing to 10 min.", "r²SCAN single point with band energies, 4 runs (cell with vacuum): from 29 s (40 atoms, 24 k-points, bands at 23 k-points) to 4.5 min (80 atoms, 48 k-points, bands at 16 k-points) on 16 vCPUs (AMD EPYC), summing to 9.2 min.", "r²SCAN single point with band energies, 2 runs (20 atoms, 48 k-points, bands at 1 k-point): 17 to 19 s each on 4 vCPUs (AMD EPYC).", "HSE06 single point with band energies (20 atoms, 48 k-points, bands at 3 k-points): 35 s on 32 vCPUs (AMD EPYC).", "HSE06 single point, 4 runs (cell with vacuum): from 30 s (20 atoms, 10 k-points) to 4.7 min (60 atoms, 6 k-points) on 16 vCPUs (AMD EPYC), summing to 11 min.", "Together these used 15 vCPU-hours.", "These runs were for 4 cuts of its faces together."]}}